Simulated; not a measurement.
{"material": "amorphous SiO₂/largely crystalline HfO₂ with an oxide layer of 75% Ca and 25% Nb", "family": "dipole layers between amorphous silica and largely crystalline hafnia", "design": {"dopant": "Nb", "codopant": "Ca", "share": 75}, "added_cations_1e14_per_cm2": {"Ca": 5.44, "Nb": 1.81}, "method": "Learned potentials made this structure. NEP89 quenched the two films, and PET-MAD relaxed them, and then, with every mass set to 25 u, melted the middle of the stack at 5000 K, held it at 3200 K for 4.5 ps, cooled it to 1400 K in 9 ps and then to 100 K, and relaxed it. r²SCAN at 500 eV (PAW, Γ point, dipole correction) then relaxed it for up to 12 steps, towards 0.12 eV/Å. Atoms tagged 0 stayed where the potentials put them, and those tagged 2 moved as one body. The undoped stacks' and crystalline oxides' values were calculated beforehand in the DFT code, with the same PAW files. A threshold shift is the vacuum step of a blank, which is the same stack with a layer of HfO₂, less this stack's.", "check_against_measurements": "This method missed its check: for six elements, differences between mean shifts were 0.32 V off, where 0.25 was allowed and predicting no change gives 0.44. That supports a large change's direction, and not its size. The other quantities are unchecked. No measured shift was compared for Ca. No measured shift was compared for Nb.", "limits": "There is no silicon channel, gate metal or fixed charge, and the layer was put at the interface by hand. The potentials have no explicit long-range electrostatics. PET-MAD's energies favour large dipoles more than r²SCAN's do, so it probably exaggerates differences between layers. The slab's free faces can set its gap. The melt's height is fixed by an assumed volume for each oxide, which the added thickness mostly repeats.", "note": "This is one small glass. Its step scatters from glass to glass by 0.6 to 1.2 V, depending on the layer, so only the mean of many is a prediction. A state's shares are as the DFT code divides it among the atoms, and another division would give other shares.", "zero_of_the_shifts": "The blank only adds HfO₂ to HfO₂, which should shift nothing, yet its vacuum step lies 0.26 ± 0.05 V from that of the stack with no layer, for an unknown cause. So the zero of these shifts is unsure by about that much, and those from the blank were mostly more negative than the measured ones.", "threshold_shift_of_all_cells_V": {"mean": -0.777, "standard_error": 0.077, "cells": 128, "mean_from_the_stack_with_no_layer": -0.513}, "r2SCAN": {"vacuum_step_hafnia_less_silica_eV": -1.316, "slab_gap_eV": 2.708, "highest_filled_state_shares": {"Si": 0.0, "O": 0.92, "Hf": 0.0, "Ca": 0.07, "Nb": 0.0}, "lowest_empty_state_shares": {"Si": 0.01, "O": 0.33, "Hf": 0.06, "Ca": 0.01, "Nb": 0.59}, "threshold_shift_V": -0.826, "largest_force_left_eV_per_angstrom": 0.118, "dopants": {"Ca": {"effective_coordination_number": 4.65, "oxygen_bond_angstrom": 2.344, "share_of_its_oxygens_on_Si": 0.57, "share_of_its_oxygens_on_Hf": 0.48}, "Nb": {"effective_coordination_number": 4.54, "oxygen_bond_angstrom": 1.899, "share_of_its_oxygens_on_Si": 0.5, "share_of_its_oxygens_on_Hf": 0.3}}, "Si_O_Si_bridges": 42, "oxygens_on_one_Si": 13, "O_O_bonds": 0}, "structure_from_the_learned_potentials": {"cell_angstrom": [10.5, 10.5, 29.0], "elements": "Si Si O O O Si O Si Si O O Si O O Si O O O O O O Si O O Si Si Si Si O O O Si O O O O Si O Si O O O O O Si O O O Si O O Si O Si O O Si O O O Si O Si O O O O O Si O Si O Hf O Hf O O O O O O O O O Hf Hf Hf Hf O O O O O O O Hf Hf Hf O O O O O Hf Hf O O O O Hf O Hf O O O Hf O Hf Hf O Hf O O Hf O O O O Hf Hf Hf O Hf O O O O O Hf O Hf O O O Ca O Ca O Ca O O Ca O O O O Ca Ca Nb O O O Nb", "tags": "1101001110111000010010110100001001100010000000110111110001011111001110111111111111212121212221121122212222212222121221221212122121211121211112221111111111111111111", "positions_angstrom": [[9.288, 4.32, 12.07], [5.663, 7.433, 9.65], [6.332, 1.3, 5.304], [2.008, 5.121, 9.934], [5.314, 8.679, 8.511], [4.929, 1.329, 6.158], [5.841, 2.568, 10.158], [7.071, 3.633, 10.361], [0.043, 0.965, 11.87], [9.841, 3.925, 7.031], [6.348, 4.928, 11.026], [7.064, 10.154, 12.97], [1.114, 2.08, 11.453], [1.359, 10.039, 5.55], [8.41, 9.022, 7.498], [3.289, 8.158, 5.731], [5.456, 6.79, 6.527], [7.129, 0.95, 13.979], [3.045, 9.826, 7.744], [9.927, 9.384, 7.069], [4.338, 6.588, 10.089], [8.284, 3.799, 7.493], [3.083, 2.853, 10.24], [0.686, 10.122, 12.617], [10.483, 0.13, 6.196], [1.761, 8.937, 12.115], [7.74, 1.018, 6.078], [6.879, 6.454, 7.222], [4.402, 2.863, 6.238], [0.426, 1.409, 7.066], [1.203, 7.706, 13.096], [3.821, 6.833, 6.51], [3.861, 0.31, 5.467], [6.501, 6.258, 13.395], [9.678, 6.858, 14.776], [8.003, 7.577, 6.893], [0.567, 2.962, 7.457], [3.082, 6.84, 7.988], [4.196, 0.221, 13.015], [7.867, 2.301, 7.065], [8.279, 9.181, 9.09], [9.19, 0.723, 5.325], [6.716, 6.516, 8.841], [3.444, 5.372, 5.883], [4.472, 10.071, 8.517], [1.948, 3.514, 6.883], [7.893, 9.054, 13.822], [4.265, 0.352, 9.945], [2.856, 9.693, 6.113], [8.624, 5.821, 11.785], [7.523, 10.3, 11.434], [3.31, 5.73, 9.165], [6.486, 7.572, 11.065], [0.619, 9.921, 16.641], [8.104, 3.951, 9.084], [0.556, 2.949, 9.075], [3.469, 4.04, 6.833], [1.735, 8.428, 10.634], [7.447, 10.14, 6.86], [5.506, 9.8, 12.899], [6.964, 6.198, 11.882], [4.361, 1.62, 12.156], [1.437, 3.382, 10.398], [8.193, 3.219, 11.505], [3.98, 4.497, 8.338], [5.157, 0.792, 7.691], [0.232, 4.389, 11.321], [9.829, 0.357, 10.527], [4.361, 1.897, 10.522], [7.414, 4.981, 6.797], [8.765, 9.617, 10.613], [9.375, 8.418, 11.528], [7.816, 4.624, 19.649], [9.032, 1.997, 15.971], [7.599, 9.97, 19.556], [7.616, 0.769, 17.914], [0.348, 0.641, 17.666], [9.445, 3.163, 20.034], [6.145, 5.712, 19.711], [8.027, 6.062, 18.027], [6.0, 3.25, 20.11], [0.24, 3.495, 17.873], [2.45, 9.604, 23.688], [6.004, 6.661, 16.402], [2.448, 2.92, 22.162], [9.836, 8.464, 13.755], [5.948, 8.169, 22.168], [9.598, 7.198, 18.593], [4.198, 6.766, 21.682], [5.932, 8.559, 19.968], [9.45, 9.6, 23.692], [7.698, 9.288, 21.875], [2.448, 1.544, 23.634], [9.491, 8.513, 20.058], [2.43, 0.588, 19.614], [4.2, 0.255, 23.259], [2.539, 7.488, 17.965], [9.378, 2.042, 18.147], [2.449, 6.794, 23.637], [0.699, 9.288, 21.872], [0.701, 6.767, 21.681], [9.525, 5.698, 19.96], [0.698, 4.038, 21.869], [5.948, 2.921, 22.162], [7.7, 0.254, 23.26], [2.446, 4.353, 23.688], [7.697, 6.768, 21.681], [3.945, 0.875, 14.478], [4.197, 1.517, 21.678], [7.699, 5.504, 23.261], [0.701, 1.516, 21.676], [9.449, 2.92, 22.162], [0.95, 6.217, 18.419], [5.95, 4.349, 23.691], [5.306, 9.19, 15.546], [4.198, 5.504, 23.263], [7.7, 1.516, 21.677], [6.176, 7.13, 18.256], [0.699, 5.504, 23.26], [9.449, 6.791, 23.635], [0.735, 10.099, 19.7], [4.199, 4.038, 21.874], [4.053, 6.39, 18.591], [9.449, 8.17, 22.166], [2.085, 10.032, 16.015], [4.202, 9.29, 21.871], [9.449, 1.54, 23.63], [2.486, 3.9, 20.038], [2.45, 8.171, 22.165], [4.051, 9.979, 19.806], [0.7, 0.255, 23.258], [3.926, 9.174, 17.94], [4.351, 4.628, 19.596], [4.633, 3.598, 17.997], [5.948, 9.598, 23.696], [2.632, 7.243, 16.078], [9.449, 4.351, 23.689], [2.377, 8.541, 20.018], [6.014, 2.185, 18.338], [9.415, 0.513, 19.702], [0.629, 4.441, 19.51], [5.95, 1.538, 23.629], [7.699, 4.038, 21.872], [5.946, 6.789, 23.637], [7.731, 5.685, 15.242], [3.432, 5.011, 14.279], [4.598, 6.901, 14.701], [9.551, 1.451, 13.044], [4.652, 3.274, 14.196], [9.992, 9.588, 15.541], [9.402, 4.076, 13.676], [7.593, 9.933, 16.019], [7.794, 8.6, 18.04], [0.625, 8.748, 17.88], [5.767, 0.564, 19.594], [4.896, 1.143, 16.979], [0.339, 6.746, 10.694], [1.458, 5.9, 14.7], [8.398, 2.433, 14.336], [3.127, 9.588, 12.662], [6.935, 3.523, 14.724], [7.689, 3.346, 18.086], [4.025, 10.272, 16.166]]}, "structure_after_r2SCAN": {"cell_angstrom": [10.5, 10.5, 29.0], "elements": "Si Si O O O Si O Si Si O O Si O O Si O O O O O O Si O O Si Si Si Si O O O Si O O O O Si O Si O O O O O Si O O O Si O O Si O Si O O Si O O O Si O Si O O O O O Si O Si O Hf O Hf O O O O O O O O O Hf Hf Hf Hf O O O O O O O Hf Hf Hf O O O O O Hf Hf O O O O Hf O Hf O O O Hf O Hf Hf O Hf O O Hf O O O O Hf Hf Hf O Hf O O O O O Hf O Hf O O O Ca O Ca O Ca O O Ca O O O O Ca Ca Nb O O O Nb", "tags": "1101001110111000010010110100001001100010000000110111110001011111001110111111111111212121212221121122212222212222121221221212122121211121211112221111111111111111111", "positions_angstrom": [[9.292, 4.316, 12.003], [5.667, 7.443, 9.645], [6.332, 1.3, 5.304], [2.035, 5.112, 9.944], [5.314, 8.679, 8.511], [4.929, 1.329, 6.158], [5.851, 2.561, 10.09], [7.061, 3.624, 10.335], [0.136, 0.947, 11.786], [9.841, 3.925, 7.031], [6.351, 4.932, 10.969], [7.1, 10.124, 12.834], [1.215, 2.075, 11.432], [1.359, 10.039, 5.55], [8.41, 9.022, 7.498], [3.289, 8.158, 5.731], [5.456, 6.79, 6.527], [7.176, 0.882, 13.883], [3.045, 9.826, 7.744], [9.927, 9.384, 7.069], [4.35, 6.591, 10.096], [8.284, 3.799, 7.493], [3.101, 2.847, 10.131], [0.749, 10.087, 12.522], [10.483, 0.13, 6.196], [1.772, 8.882, 11.951], [7.74, 1.018, 6.078], [6.879, 6.454, 7.222], [4.402, 2.863, 6.238], [0.426, 1.409, 7.066], [1.212, 7.639, 12.918], [3.821, 6.833, 6.51], [3.861, 0.31, 5.467], [6.588, 6.197, 13.329], [9.719, 6.835, 14.716], [8.003, 7.577, 6.893], [0.567, 2.962, 7.457], [3.082, 6.84, 7.988], [4.203, 0.175, 12.811], [7.867, 2.301, 7.065], [8.279, 9.181, 9.09], [9.19, 0.723, 5.325], [6.716, 6.516, 8.841], [3.444, 5.372, 5.883], [4.472, 10.071, 8.517], [1.948, 3.514, 6.883], [7.907, 8.982, 13.655], [4.264, 0.348, 9.933], [2.856, 9.693, 6.113], [8.658, 5.816, 11.664], [7.634, 10.36, 11.344], [3.323, 5.736, 9.167], [6.511, 7.579, 11.045], [0.707, 9.866, 16.393], [8.104, 3.951, 9.084], [0.556, 2.949, 9.075], [3.469, 4.04, 6.833], [1.7, 8.385, 10.468], [7.447, 10.14, 6.86], [5.547, 9.823, 12.647], [7.003, 6.187, 11.809], [4.355, 1.638, 12.076], [1.476, 3.378, 10.368], [8.17, 3.214, 11.494], [3.98, 4.497, 8.338], [5.157, 0.792, 7.691], [0.242, 4.354, 11.285], [9.948, 0.344, 10.426], [4.369, 1.912, 10.457], [7.414, 4.981, 6.797], [8.854, 9.638, 10.55], [9.42, 8.409, 11.442], [7.899, 4.557, 19.325], [9.171, 1.979, 15.762], [7.755, 9.886, 19.273], [7.814, 0.692, 17.665], [0.507, 0.603, 17.41], [9.554, 3.118, 19.721], [6.193, 5.592, 19.402], [8.073, 5.992, 17.719], [6.094, 3.135, 19.758], [0.383, 3.451, 17.582], [2.557, 9.54, 23.356], [5.978, 6.571, 16.187], [2.555, 2.856, 21.831], [9.859, 8.4, 13.631], [6.054, 8.104, 21.836], [9.667, 7.126, 18.258], [4.305, 6.701, 21.35], [6.025, 8.477, 19.691], [9.556, 9.536, 23.361], [7.804, 9.223, 21.544], [2.554, 1.479, 23.303], [9.564, 8.434, 19.731], [2.586, 0.507, 19.265], [4.307, 0.19, 22.928], [2.621, 7.402, 17.672], [9.53, 1.987, 17.881], [2.555, 6.73, 23.306], [0.805, 9.223, 21.54], [0.808, 6.702, 21.349], [9.599, 5.647, 19.629], [0.805, 3.973, 21.538], [6.055, 2.856, 21.831], [7.806, 0.189, 22.929], [2.553, 4.288, 23.357], [7.803, 6.703, 21.35], [3.912, 0.76, 14.296], [4.304, 1.452, 21.347], [7.806, 5.439, 22.929], [0.808, 1.451, 21.345], [9.555, 2.855, 21.83], [1.03, 6.157, 18.115], [6.056, 4.284, 23.36], [5.27, 8.972, 15.14], [4.305, 5.44, 22.932], [7.806, 1.451, 21.346], [6.208, 7.056, 18.007], [0.806, 5.439, 22.928], [9.556, 6.726, 23.304], [0.876, 10.042, 19.406], [4.306, 3.974, 21.543], [4.072, 6.228, 18.308], [9.555, 8.105, 21.835], [2.182, 9.885, 15.791], [4.308, 9.226, 21.539], [9.555, 1.475, 23.299], [2.581, 3.778, 19.712], [2.556, 8.106, 21.834], [4.196, 9.894, 19.506], [0.806, 0.19, 22.927], [4.122, 9.013, 17.661], [4.437, 4.447, 19.204], [4.733, 3.413, 17.586], [6.055, 9.534, 23.365], [2.688, 7.128, 15.802], [9.556, 4.286, 23.358], [2.479, 8.48, 19.702], [6.176, 2.065, 17.985], [9.558, 0.44, 19.45], [0.735, 4.409, 19.208], [6.056, 1.474, 23.298], [7.806, 3.974, 21.541], [6.052, 6.725, 23.306], [7.779, 5.597, 15.174], [3.424, 4.845, 14.103], [4.606, 6.722, 14.438], [9.608, 1.455, 12.911], [4.617, 3.109, 14.339], [10.035, 9.596, 15.33], [9.394, 4.104, 13.608], [7.553, 9.864, 15.807], [7.84, 8.522, 17.747], [0.698, 8.683, 17.605], [5.895, 0.471, 19.267], [5.277, 0.883, 16.568], [0.323, 6.704, 10.597], [1.479, 5.748, 14.484], [8.422, 2.403, 14.186], [3.177, 9.508, 12.427], [6.948, 3.434, 14.669], [7.813, 3.277, 17.772], [4.13, 10.094, 15.891]]}, "run_times": ["melt and quench of 2 cells with the learned potential PET-MAD, 64 runs (163 atoms): 3,437 to 7,328 s each on 4 vCPUs (AMD EPYC).", "r²SCAN relaxation, 128 runs (163 atoms): 124 to 927 s each on 16 vCPUs (AMD EPYC, Intel Xeon).", "HSE06 single point, 4 runs (163 atoms): 582 to 1,084 s each on 16 vCPUs (AMD EPYC, Intel Xeon)."]}